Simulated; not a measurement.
{"formula": "Ca2SiS4", "space_group": "Pnma", "property": "point defect", "of": {"defect": "Pm on Ca's site", "site": ["Ca", "4c", 0.227, 0.25, 0.4828]}, "method": {"name": "r²SCAN supercell at one k-point, searched from several starting structures in PBEsol, corrected for its size, and set against HSE06's band edges, with the 4f electrons of Pm held in the core, as many as Pm³⁺ has", "program": "VASP 6.6.1, with our DFT code for the band edges and the permittivity, and pydefect 0.10.1 for the correction", "known_error": "This sort of defect wasn't checked systematically, but donors' levels deeper than 0.1 eV were 0.4 eV from measured ones on average, and anion vacancies' 0.6 eV; any level at which the 4f shell of Pm gains or loses an electron is missing, and so is any charge that needs one; formation energies were 0.5 eV off for Schottky and Frenkel pairs, nearly all in halides, and a like calculation of neutral oxygen vacancies was 0.8 eV off."}, "notes": ["The 4f electrons of Pm are held in the core, so any band edge, level or trapping that they would bring is left out.", "The remaining notes are on the crystal's structure and ground state.", "The gap in r²SCAN is typically 20 to 30% too narrow, by our tests."], "caution": "Some of these results are doubtful; see the notes after them.", "values": {"host_band_gap_eV": 4.25, "stable_charges": [1, 0], "further_charges_may_be_stable": true, "transition_levels": [{"charges": "+1/0", "above_valence_band_eV": 3.37, "below_conduction_band_eV": 0.88, "kind": "electron localised at the defect"}], "formation_energy_with_fermi_level_at_valence_band_top_eV": {"+1": -1.95, "0": 1.42, "-2": 10.15}, "formation_energy_with_fermi_level_in_mid_gap_eV": 0.17, "growth_for_these_energies": {"favours_the_defect": "most", "chemical_potentials_from_elements_at_0_K_eV": {"Pm": -4.13, "Ca": -3.72}, "in_equilibrium_with": ["elemental Si", "solid Pm₂S₃ (structure by analogy)", "solid Pm₂SiS₅ (structure by analogy)"]}, "unpaired_electrons_outside_4f_shells": {"+1": 0, "0": 1}, "capture_of_a_carrier": {"charge_before": 0, "captures": "hole", "zero_phonon_line_eV": 3.37, "relaxation_energy_eV": 0.33, "mean_phonon_energy_meV": 40, "huang_rhys_factor": 8.1, "classical_barrier_to_nonradiative_capture_eV": 7.08, "emission_peak_if_radiative_eV": 3.04, "emission_width_at_300_K_eV": 0.33}}, "structure": {"cell": {"a": 13.585, "b": 8.19, "c": 6.218}, "sites": [["Ca", "4a", 0, 0, 0], ["Ca", "4c", 0.227, 0.25, 0.4828], ["Si", "4c", 0.4067, 0.25, 0.9055], ["S", "4c", 0.0532, 0.25, 0.7223], ["S", "4c", 0.4074, 0.25, 0.2455], ["S", "8d", 0.167, 0.5438, 0.2688]], "relaxed_in": "r²SCAN", "starting_structure": "a calculated one from the Materials Project"}, "ground_state": {"method": "r²SCAN", "program": "our DFT code", "energy_above_hull_meV_per_atom": 0, "magnetic_order": "none"}, "notes_on_the_results": {"notes": ["Charges from +1 to −3 were calculated, in a supercell of 56 atoms whose images lie 10.3 Å apart. There, at one mean-value k-point, away from Γ, VASP relaxed 22 defect structures with PBEsol, and then, with r²SCAN, the best at each charge that the defect held. A relaxation stops, often at its first step in the second functional, once it is predicted to gain under 4 meV more in the first or 8 meV in the second, and that gain is counted. One that runs out of steps may have up to 50 meV left. The size correction (after Kumagai and Oba) uses a static permittivity of 7.5 to 8.0 by axis. Of two sites it is on the one that is lowest at a charge of +1, by 0.08 eV in PBEsol. Its other charges were started only there, and on another site its levels may differ.", "Aligned by the mean electrostatic potential, HSE06's valence-band top lies 0.44 eV below r²SCAN's, and its conduction-band bottom 0.26 eV above r²SCAN's, whose gap is 3.55 eV with the supercell's settings. Unless it is said below, a deep level stays put while those edges move, so its depth changes by that edge's shift.", "At the level (+1/0) the electron is localised on a single Pm (one with 6 S neighbours). Its energy is taken from the orbital that it fills, in the distorted cell with that orbital empty, since r²SCAN would spread it out, and moves with the conduction-band bottom from r²SCAN to HSE06. It isn't known whether the defect can turn negative, since no starting structure put a second electron into the first one's distortion.", "At a charge of +1, it has 6 S at 2.79 to 2.85 Å, where Ca had 6 S at 2.79 to 2.87 Å. At a charge of 0 the defect has the localised electron. 68% of its orbital is on one Pm, with 6% on one Si, 4.3 Å away. The Pm's 6 bonds to S, of 2.79 to 2.85 Å, change by between −0.05 and +0.07 Å.", "At a charge of 0 the defect can capture a hole from the valence-band top, which frees 3.37 eV. The atoms then move, by 1.5 amu^½ Å in mass-weighted distance, and give 0.33 eV to phonons, so the emission peaks at 3.04 eV. Of that relaxation, 0.18 eV is the correction for the cell's size, mostly for the ions' polarisation beyond it. The motion and its forces are only those within the cell. By the forces that set off that motion, the phonons' mean energy is 40 meV, and so the Huang–Rhys factor is 8.1. That makes the band 0.27 eV wide at half its height in the cold, and 0.33 eV at 300 K. The two states' parabolas cross 7.1 eV up, which is the classical barrier to capture without light. Any error in HSE06's gap passes into these energies. Stiff modes rule the phonons' mean energy, so the Huang–Rhys factor is a lower bound. This isn't the light of a transition within Pm's own d or f shells, which wasn't calculated. The hole is taken from its band's edge, though by this method it first traps itself in this crystal, by 0.21 eV, which would lower the zero-phonon line by as much. In our tests in GaN, this method's emission peaks were 0.15 to 0.9 eV too low.", "These further numbers aren't settled. A state at a charge of −1 isn't counted, since this method can't put a further, loosely held electron on the same footing as the trapped first one. If it is counted, then by r²SCAN's own states, at +1, 0, −1, −2 and −3, without the trapped one, (0/−1) lies 0.13 eV below the conduction-band bottom.", "With the Fermi level less than 1.95 eV above the valence-band top its energy is below zero, so it would form until it had pushed the Fermi level back.", "Only the nearest neighbours are listed, so longer bonds may be left out. HSE06 often makes so wide a gap too narrow, by a few tenths of an eV or, in the widest, by over 2 eV, so levels may lie further from one edge or both than is given, and one just inside the true gap may be missed. The edges' error also passes into the formation energies of charged states, and of those with a shallow or localised carrier.", "The remaining notes are on the crystal's structure and ground state.", "Learned potentials relaxed some other structures of this formula and put them higher, and DFT didn't calculate them, so one may still be lower."]}, "run_times": {"this_property": ["Our DFT code, r²SCAN single point (28 atoms, 18 k-points): 15 s on 4 vCPUs (Intel Xeon 6975P-C).", "Our DFT code, HSE06 single point with band energies (28 atoms, 8 k-points, bands at 1 k-point): 2.2 min on 16 vCPUs (AMD EPYC).", "Our DFT code, r²SCAN single point with band energies (28 atoms, 32 k-points, bands at 4 k-points): 11 s on 16 vCPUs (AMD EPYC).", "Our DFT code, r²SCAN DFPT Γ-point phonons, permittivity and Born charges with their ground state (28 atoms, 18 k-points, further k-points of its own for the field's response): 91 s on 16 vCPUs (AMD EPYC).", "pydefect, finite-size charge corrections, 31 runs: 2 to 3 s each on 4 vCPUs (AMD EPYC), summing to 68 s.", "Its runs, timed or not, include those on the perfect crystal, and any on an element, but not those behind its hull of competing phases."]}}